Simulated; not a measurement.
{"formula": "MgVB4", "space_group": "P6/mmm", "property": "plasma frequency and Fermi velocity", "method": {"name": "r²SCAN", "program": "The DFT code and BoltzTraP2 26.3.1", "known_error": "In our tests on 28 metals, its plasma frequencies missed the measured ones by 13% in the median and were mostly too high, most of all in the magnets Fe and FeSn, at 1.7 and 2.6 times the measured."}, "notes": ["BoltzTraP2 interpolated the bands from 454 irreducible k-points. The sums over the Fermi surface are at 300 K, without spin–orbit coupling, averaged over magnetic domains. The plasma frequency is Drude's, unscreened. All electrons are taken to have one mean free path λ, which isn't calculated. Correlations that make electrons heavier are left out.", "These are the figures of the magnetic order that is given, and can change much with that order.", "The remaining notes are on the crystal's structure and ground state.", "A non-collinear magnetic order, of which none was calculated, may be lower.", "r²SCAN can give a metal moments that are too large, or that the real one lacks, and can choose the wrong order."], "structure": {"cell": {"a": 2.994, "c": 6.737}, "sites": [["Mg", "1a", 0, 0, 0], ["V", "1b", 0, 0, 0.5], ["B", "4h", "1/3", "2/3", 0.2694]], "relaxed_in": "r²SCAN", "starting_structure": "a calculated one, made by putting other elements into a structure from the Materials Project or the Crystallography Open Database and relaxing it with the learned potential PET-OMat"}, "values": {"plasma_frequency_eV": 3.89, "rms_fermi_velocity_1e5_m_per_s": 5.29, "resistivity_times_mean_free_path_1e-16_ohm_m2": 18.4, "lowest_plasma_frequency_eV": 2.92, "highest_plasma_frequency_eV": 4.29, "resistivity_times_mean_free_path_along_best_axis_1e-16_ohm_m2": 15.0, "resistivity_times_mean_free_path_along_worst_axis_1e-16_ohm_m2": 33.1}, "ground_state": {"method": "r²SCAN", "program": "dft", "energy_above_hull_meV_per_atom": 14, "magnetic_order": "antiferromagnetic"}, "notes_on_the_results": {"notes": ["The plasma frequency is 4.29 eV in the ab plane and 2.92 along c, with a root mean square of 3.89. On their own k-mesh, these sums have 0.18 states per eV and atom at the Fermi level.", "The resistivity times λ is 15.0 × 10⁻¹⁶ Ω m² in the ab plane and 33.1 along c, with a harmonic mean of 18.4."]}, "run_times": {"this_property": ["r²SCAN single point with band energies, 3 runs (12 atoms, 960 k-points, spin-polarised): from 11 s (bands at 320 k-points) to 18 s (bands at 454 k-points) on 16 vCPUs (AMD EPYC), summing to 44 s.", "BoltzTraP2, band interpolation and Boltzmann transport, 2 runs (12 atoms, 10 bands): 12 s (454 irreducible k-points) and 13 s (149 irreducible k-points) on 4 vCPUs (AMD EPYC).", "Together these used 13 vCPU-minutes."]}}